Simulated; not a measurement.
{"formula": "Ca5PdPt2", "space_group": "I4/mcm", "property": "plasma frequency and Fermi velocity", "method": {"name": "r²SCAN", "program": "The DFT code and BoltzTraP2 26.3.1", "known_error": "In our tests on 28 metals, its plasma frequencies missed the measured ones by 13% in the median and were mostly too high, most of all in the magnets Fe and FeSn, at 1.7 and 2.6 times the measured."}, "notes": ["BoltzTraP2 interpolated the bands from 851 irreducible k-points. The sums over the Fermi surface are at 300 K, without spin–orbit coupling. The plasma frequency is Drude's, unscreened. All electrons are taken to have one mean free path λ, which isn't calculated. Correlations that make electrons heavier are left out."], "values": {"plasma_frequency_eV": 2.43, "rms_fermi_velocity_1e5_m_per_s": 4.03, "resistivity_times_mean_free_path_1e-16_ohm_m2": 35.5, "lowest_plasma_frequency_eV": 2.25, "highest_plasma_frequency_eV": 2.74, "resistivity_times_mean_free_path_along_best_axis_1e-16_ohm_m2": 26.7, "resistivity_times_mean_free_path_along_worst_axis_1e-16_ohm_m2": 42.4}, "structure": {"cell": {"a": 7.643, "c": 14.126}, "sites": [["Ca", "4c", 0, 0, 0], ["Ca", "16l", 0.1715, 0.6715, 0.1394], ["Pd", "4a", 0, 0, 0.25], ["Pt", "8h", 0.3732, 0.8732, 0]], "relaxed_in": "r²SCAN", "starting_structure": "a calculated one from the Alexandria database"}, "ground_state": {"method": "r²SCAN", "program": "dft", "energy_above_hull_meV_per_atom": 7, "magnetic_order": "none"}, "notes_on_the_results": {"notes": ["The plasma frequency is 2.25 eV in the ab plane and 2.74 along c, with a root mean square of 2.43. On their own k-mesh, these sums have 0.36 states per eV and atom at the Fermi level.", "The resistivity times λ is 42.4 × 10⁻¹⁶ Ω m² in the ab plane and 26.7 along c, with a harmonic mean of 35.5."]}, "run_times": {"this_property": ["r²SCAN single point with band energies, 9 runs (16 atoms, 5×5×5 k-mesh): from 9 s (bands at 27 k-points) to 61 s (bands at 851 k-points) on 16 vCPUs (AMD EPYC), summing to 4.4 min.", "BoltzTraP2, band interpolation and Boltzmann transport, 5 runs (16 atoms, 7 bands): from 2 s (27 irreducible k-points) to 8 s (851 irreducible k-points) on 4 vCPUs, summing to 18 s.", "Together these used 72 vCPU-minutes."]}}